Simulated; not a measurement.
{"formula": "Bi5Se8", "space_group": "F-43m", "property": "relaxed structure and formation energy", "method": {"name": "r²SCAN+rVV10", "program": "dft", "known_error": "On compounds with a large volume per atom in our tests, it missed measured formation enthalpies by 0.06 eV per atom and volumes by 1.7% on average. Its competing phases and elements may have used any of our builds. Put on one zero, their energies agreed within 0.13 meV per atom in nine of ten, but about one magnetic run in fifty ended in another state."}, "notes": ["A learned potential took the relaxation's first steps, and DFT finished it. No distortion of lower symmetry was looked for, except any that an order of spins or orbitals brings, so the crystal may be unstable against one.", "The values with spin–orbit coupling rest on a further run, with no atom moved. All the others leave it out. In our tests on four compounds of Pb, formation energies lay 0.12 eV per atom below measured enthalpies on average without the coupling, and 0.03 below with it.", "The hull is built from a list of measured and predicted phases of these elements, in the same method. Most of those were relaxed by a learned potential and then loosely by DFT, which in a few left the potential's cell as it was.", "Without spin–orbit coupling, which lowers free atoms of Tl, Pb, Bi and Po, the cohesive energy is too high.", "The states at the Fermi level are averaged over about 0.1 eV.", "A label such as Bi1 counts that element's sites, in the structure's order.", "The formation energy is relative to rhombohedral Bi and trigonal Se.", "Our list of phases has no other structure of this formula, so none was compared."], "structure": {"cell": {"a": 11.97}, "sites": [["Bi", "4a", 0, 0, 0], ["Bi", "16e", 0.3839, 0.3839, 0.3839], ["Se", "16e", 0.1309, 0.1309, 0.1309], ["Se", "16e", 0.6215, 0.6215, 0.6215]], "relaxed_in": "r²SCAN+rVV10", "before_relaxation": {"source": "a calculated one from the Alexandria database", "space_group": "F-43m", "cell": {"a": 12.17}, "sites": [["Bi", "4a", 0, 0, 0], ["Bi", "16e", 0.3838, 0.3838, 0.3838], ["Se", "16e", 0.1308, 0.1308, 0.1308], ["Se", "16e", 0.6194, 0.6194, 0.6194]]}}, "values": {"formation_energy_eV_per_atom": -0.307, "energy_above_hull_meV_per_atom": 115, "cohesive_energy_eV_per_atom": 2.95, "band_gap_eV": 0.0, "states_at_fermi_level_per_eV_per_atom": 0.6, "unenhanced_sommerfeld_coefficient_mJ_per_K2_per_mol_of_atoms": 1.41, "density_g_per_cm3": 6.49, "volume_Å3_per_atom": 32.98, "magnetic_order": "none", "formation_energy_with_spin_orbit_eV_per_atom": -0.205, "band_gap_with_spin_orbit_eV": 0.0, "states_at_fermi_level_with_spin_orbit_per_eV_per_atom": 0.59, "dimensions_of_bonding": 3, "is_polar": false, "nearest_neighbours_Å": {"Bi–Se": 2.71}, "neighbours": {"Bi1": "4 Se at 2.71 Å [BiSe₄ tetrahedron]", "Bi2": "6 Se (3 at 2.84 and 3 at 3.04 Å) [BiSe₆ octahedron, angles 83 to 93°]", "Se1": "4 Bi (1 at 2.71 and 3 at 3.04 Å)", "Se2": "3 Bi at 2.84 Å"}, "shortest_distances_of_other_pairs_Å": {"Bi–Bi": 3.93}, "lowest_mixture_of_other_formulas": [{"formula": "Bi2Se3", "space_group": "R-3m", "share_of_atoms": 0.962, "formation_energy_eV_per_atom": -0.439, "structure_is_from": "the Materials Project"}, {"formula": "Se", "share_of_atoms": 0.038}], "energy_above_that_mixture_meV_per_atom": 115}, "notes_on_the_results": {"notes": ["Through its 4 Se, Bi1 shares corners with 12 Bi (Bi–Se–Bi 121°). Through its 6 Se, Bi2 shares edges with 6 Bi, and corners with 3 Bi (Bi–Se–Bi 121°).", "No moments survive from a start with parallel spins."]}, "run_times": {"relaxation_and_ground_state": ["The learned potential PET-MAD, first guess at the structure, which DFT may not use (13 atoms): 13 s on 4 vCPUs (Intel Xeon).", "r²SCAN+rVV10 single point, 4 runs (13 atoms): from 10 s (5×5×5 k-mesh, light settings) to 33 s (3×3×3 k-mesh, spin-polarised) on 4 vCPUs (Intel Xeon), summing to 90 s.", "r²SCAN+rVV10 relaxation (13 atoms, 5×5×5 k-mesh, 6 steps): 34 s on 4 vCPUs (Intel Xeon 6975P-C).", "r²SCAN+rVV10 single point with band energies (13 atoms, 5×5×5 k-mesh, bands at 29 k-points): 23 s on 4 vCPUs (Intel Xeon 6975P-C).", "r²SCAN+rVV10 single point with density of states (13 atoms, 4×4×4 k-mesh, 8×8×8 k-mesh for the density of states): 15 s on 4 vCPUs (AMD EPYC 9R45).", "r²SCAN+rVV10+SOC single point with density of states (13 atoms, 4×4×4 k-mesh, 8×8×8 k-mesh for the density of states): 4.1 min on 4 vCPUs (Intel Xeon Platinum 8259CL).", "Together these used 28 vCPU-minutes."]}}